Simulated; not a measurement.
{"formula": "TiMnGa2", "space_group": "P4/mmm", "property": "optical response and colour of a metal", "method": {"name": "r²SCAN", "program": "dft", "known_error": "In our tests on 21 metals, its reflectance near 633 nm missed the measured one by 4 percentage points in the median, but by 19 to 28 in copper, TiN and AuAl₂, and in an earlier test by 38 in VN."}, "notes": ["The spectrum is that of independent particles, without local fields or spin–orbit coupling. The free electrons' damping isn't calculated, but taken as 0.1 eV. The transitions between bands are smeared by 0.1 eV, and their lifetimes, which would smooth peaks and dips, are left out.", "A reflectance is a flat surface's at normal incidence, and the colour is that of its mirror reflection in daylight. They and ε are means over polarisations. The film is free-standing and has that mean ε, and the sunlight is AM1.5G. The sphere is far smaller than the wavelength, and a value for a range is a mean over photon energy.", "These are the figures of the magnetic order that is given, and can change much with that order. The plasma energy and colour can be far off if the moments are false.", "The lowest plasmon is taken as the first energy at which ε₁ rises through zero with an ε₂ under 2, or under 5 if that zero is sharp. The strongest peak of energy loss can lie far higher. Over 8 eV ε₁ often grazes zero, so the plasmon can be many eV wide, and another zero could have counted. Its energy hasn't been tested against measurement.", "The remaining notes are on the crystal's structure and ground state.", "r²SCAN can give a metal moments that are too large, or that the real one lacks, and can choose the wrong order."], "caution": "The crystal's structure or ground state is in some doubt; see the notes after the results.", "structure": {"cell": {"a": 2.786, "c": 7.633}, "sites": [["Ti", "1a", 0, 0, 0], ["Mn", "1b", 0, 0, 0.5], ["Ga", "2h", 0.5, 0.5, 0.2592]], "relaxed_in": "r²SCAN", "starting_structure": "a calculated one from the Alexandria database"}, "values": {"unscreened_plasma_energy_of_free_electrons_eV": 4.33, "polarisation_of_plasmon_and_onset": "none, as they are those of the mean ε", "lowest_plasmon_eV": 16.0, "interband_onset_eV": null, "reflectance_percent": {"450 nm": 46, "550 nm": 48, "633 nm": 50, "650 nm": 50}, "permittivity_at_633_nm": {"ε1": 4.1, "ε2": 19}, "interband_ε2": {"0.5 eV": 44, "0.75 eV": 34, "1 eV": 32, "1.25 eV": 21, "1.5 eV": 18, "2 eV": 19, "3 eV": 16, "5 eV": 11}, "colour_CIELAB": {"L*": 75, "a*": 1, "b*": 2, "C*": 3}, "sunlight_absorbed_by_an_opaque_piece_percent": 46, "daylight_through_a_10_nm_film_percent": 26, "width_of_hyperbolic_range_eV": 0.0, "absorption_of_a_small_sphere_in_water_um2_per_um3": {"400 to 700 nm": 13, "700 to 1350 nm": 6.3}, "mean_interband_ε2_from_800_to_2500_nm": 28}, "ground_state": {"method": "r²SCAN", "program": "dft", "energy_above_hull_meV_per_atom": 37, "magnetic_order": "ferromagnetic", "kind_of_order_is_decided_in_this_method": false}, "notes_on_the_results": {"notes": ["The mean ε₁ first rises through zero at 1.40 eV, but with an ε₂ of 19 that is too damped to count as a plasmon. The lowest zero that is sharp, or has little loss, is the plasmon at 16.00 eV.", "Up to 8 eV, the mean ε₂ of the transitions between bands has a local peak of 14 at 5.8 eV. It is already over 1 at 0.3 eV, the lowest energy that is looked at, so no onset is given. A clear window, in which it stays under 1 just above the plasmon, is looked for only where the plasmon lies under 5 eV.", "At 633 nm, depending on the polarisation, it reflects 49% across c and 51% along c, a contrast of 2 points.", "The absorption of a small sphere of it in water has no strong, clear peak between 0.5 and 5 eV, but rises to 46 μm² per μm³ by 5 eV. The sphere's plasmon needs ε₁ near −3.5 and a small ε₂.", "From 5.28 eV to 6.07 eV, ε₁ is negative for one polarisation and positive for another, and that is the widest of several such stretches. But to count as hyperbolic it has to be larger in size than ε₂ in both, and no such range is 0.05 eV wide. Within that stretch it comes nearest at 5.74 eV, where ε is −1.7 + 15i across c and 1.1 + 10i along c.", "The remaining notes are on the crystal's structure and ground state.", "The crystal lies 37 meV per atom above another structure of this formula, one from Alexandria in space group P4/mmm too but with its atoms arranged differently.", "The magnetic order is undecided, since the lowest states are too close to rank with confidence."]}, "run_times": {"this_property": ["r²SCAN single point with independent-particle optics (4 atoms, 3,468 k-points, 1,734-point k-mesh for the optics, 58 bands, k·p interpolation between the k-points, spin-polarised): 92 s on 4 vCPUs (AMD EPYC)."]}}